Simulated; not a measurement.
{"formula": "Nb3SBr4Cl3", "space_group": "P3m1", "property": "one free layer's structure and bands, and the energy to peel it off the crystal", "method": {"name": "r²SCAN+rVV10", "program": "dft", "known_error": "In our tests its exfoliation energies lay within the wide scatter of measurements for three crystals and 35% under the one measurement for a fourth, the gaps of 11 monolayers were on average a fifth narrower than tunnelling spectra give on a substrate (which itself narrows them), and the ionisation energies of three dichalcogenides were within 0.15 eV of the usual values on a substrate, so that with the narrow gaps their affinities came out 0.4 to 0.6 eV too large, while wide-gap BN's ionisation energy was 1.5 eV too small."}, "notes": ["A layer's two faces differ, and the crystal's layers all point one way, so the free layer's energy includes that of the field across it, which the crystal lacks.", "The layer is polar, so its ionisation energies and affinities are for its lower face and then its upper one, by the heights in its structure.", "The layer's values leave out spin–orbit coupling.", "The shortest contact between the crystal's layers is S–Cl.", "The layer was relaxed with about 14 Å of vacuum between its images, keeping its symmetry, and wasn't tested for distortions or unstable vibrations. Its cell is converged to about 0.3% by its stress, with any steps made between relaxations in fixed cells.", "The space group and the ground state are the bulk crystal's, as are the sizes of the errors in the later notes, though their warnings about the method hold for the layer too."], "caution": "Some of these results are doubtful; see the notes after them.", "structure": {"free_layer": {"layer_group_in_its_standard_setting": "p3m1", "cell": {"a": 7.018, "b": 7.018, "gamma": 120.0}, "columns": ["element", "x", "y", "height_Å"], "atoms": [["Nb", 0.2695, 0.1347, -0.087], ["Nb", 0.8653, 0.1347, -0.087], ["Nb", 0.8653, 0.7305, -0.087], ["S", 0.0, 0.0, 1.657], ["Br", 0.6667, 0.3333, -1.548], ["Br", 0.0048, 0.5024, 1.353], ["Br", 0.4976, 0.5024, 1.353], ["Br", 0.4976, 0.9952, 1.353], ["Cl", 0.1648, 0.3297, -1.657], ["Cl", 0.1648, 0.8352, -1.657], ["Cl", 0.6703, 0.8352, -1.657]], "relaxed_in": "r²SCAN+rVV10"}, "bulk_crystal": {"cell": {"a": 7.018, "c": 6.182}, "sites": [["Nb", "3d", 0.1347, 0.8653, 0], ["S", "1a", 0, 0, 0.2815], ["Br", "1b", "1/3", "2/3", 0.7659], ["Br", "3d", 0.5024, 0.4976, 0.2346], ["Cl", "3d", 0.8346, 0.1654, 0.7484]], "relaxed_in": "r²SCAN+rVV10", "starting_structure": "a calculated one, made by putting other elements into a structure from the Materials Project or the Crystallography Open Database and relaxing it with the learned potential PET-OMat"}}, "values": {"exfoliation_energy_meV_per_Å2": 16.6, "exfoliation_energy_meV_per_atom": 64, "layer_band_gap_eV": 1.11, "layer_gap_is_direct": true, "layer_valence_top_at": "M", "layer_conduction_bottom_at": "M", "layer_ionisation_energy_eV": [5.5, 6.15], "layer_electron_affinity_eV": [4.39, 5.03], "layer_step_in_vacuum_level_eV": 0.64, "layer_magnetic_order": "none", "layer_thickness_between_outermost_nuclei_Å": 3.31, "layer_strain_when_freed_percent": 0.0, "layer_spacing_in_the_crystal_Å": 6.18, "shortest_contact_between_layers_Å": 3.52}, "ground_state": {"method": "r²SCAN+rVV10", "program": "dft", "energy_above_hull_meV_per_atom": 0, "magnetic_order": "none"}, "notes_on_the_results": {"notes": ["Where the edges lie is less sure than the gap, since other valleys may come close.", "The layer's gap in HSE06 isn't given, since that is set up only for a layer with a gap of its own whose two faces' vacuum levels differ by under 0.5 eV.", "The remaining notes are on the crystal's structure and ground state.", "At its size, the gap in r²SCAN+rVV10 is typically 20 to 40% too narrow, by our tests, and can be under half the real one."]}, "run_times": {"this_property": ["r²SCAN+rVV10 single point, 8 runs (11 atoms): from 9 s (16 k-points, cell with vacuum) to 27 s (80 k-points) on 4 vCPUs (Intel Xeon), summing to 1.9 min.", "r²SCAN+rVV10 single point (11 atoms, 80 k-points): 11 s on 16 vCPUs (Intel Xeon).", "r²SCAN+rVV10 relaxation in a fixed cell (11 atoms, 16 k-points, cell with vacuum, 6 steps): 36 s on 4 vCPUs (Intel Xeon).", "r²SCAN+rVV10 single point with band energies, 2 runs (11 atoms, 16 k-points, cell with vacuum): 19 s (bands at 10 k-points) and 29 s (bands at 14 k-points) on 4 vCPUs (Intel Xeon).", "Together these used 16 vCPU-minutes."]}}